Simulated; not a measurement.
{"formula": "PdSeO4", "space_group": "C2/c", "property": "large polarons", "method": {"name": "r²SCAN, by Fröhlich's model and Feynman's solution of it, from the band masses, the Born charges and the vibrations at Γ", "program": "dft", "known_error": "In our tests on six simple semiconductors and halides, the electrons' coupling lay within 20% of the value that follows from measurements in five (listed by Devreese, arXiv:cond-mat/0004497) and was half of it in CuCl (whose measured phonon we took from memory), and holes, edges of d or f bands and compounds of Pb, Bi or Po weren't tested."}, "notes": ["Spin–orbit coupling is left out. Where an edge is made of the levels of Se, other than s levels, it can change that carrier's mass severalfold, and the other values change with the mass.", "Masses are in electron masses, at the polar phonons' energy from each band edge, and α is the Fröhlich coupling. The model leaves out short-range forces, which can trap a carrier whatever its α.", "Here k is in the reciprocal vectors of the cell that is given.", "The remaining notes are on the crystal's structure and ground state.", "In our tests on compounds of Rh, Ir, Pd, Pt or Au with oxygen or a halogen, the gap in r²SCAN was typically 30 to 50% narrower than HSE06's, which may itself be too wide."], "caution": "The crystal's structure or ground state is in some doubt; see the notes after the results.", "values": {"electron_frohlich_coupling": 2.19, "electron_polaron_binding_meV": 150, "electron_polaron_mass_m_e": 6.7, "hole_frohlich_coupling": null, "hole_polaron_binding_meV": null, "hole_polaron_mass_m_e": null, "mean_longitudinal_polar_phonon_meV": 67}, "structure": {"cell": {"a": 7.961, "b": 5.883, "c": 7.925, "beta": 96.81}, "sites": [["Pd", "4c", 0.25, 0.25, 0], ["Se", "4e", 0, 0.0712, 0.25], ["O", "8f", 0.0186, 0.2311, 0.0799], ["O", "8f", 0.1766, 0.0809, 0.7827]], "relaxed_in": "r²SCAN", "starting_structure": "a calculated one from the Materials Project"}, "ground_state": {"method": "r²SCAN", "program": "dft", "energy_above_hull_meV_per_atom": 77, "magnetic_order": "none"}, "notes_on_the_results": {"notes": ["ε∞ is 4.09 and ε₀ is 5.73, and 1/ε∞ − 1/ε₀, as a mean over directions, is 0.0697. The longitudinal polar modes that screen most lie between 26 and 105 meV. One mean stands for them only roughly.", "Electrons, at a point near k = (0.88, 0, −0.39): the conductivity mass is 4.2, and α uses ⟨√m⟩² = 4.4. Summed over the polar modes, α is 2.19, and with a mean phonon of 66 meV the length √(ħ/2mω) is 3.6 Å. The polaron is bound by 150 meV, and its mass is 6.7. By direction and band, the masses run from about 2.6 to 12 or more, so one mass stands for them only roughly. So heavy a carrier, with so short a length, may really be a small polaron, which this model doesn't describe. Many carriers would lie further from the edge than the band was followed, so the conductivity mass and the polaron's mass are rough.", "Holes, at Γ: the conductivity mass is 7.1, and α uses ⟨√m⟩² = 7.2. Summed over the polar modes, α is 2.81, and with a mean phonon of 66 meV the length √(ħ/2mω) is 2.8 Å. The polaron is bound by 195 meV, and its mass is 14. With the band's anisotropy, the coupling adds to the polaron's mass, to first order, as α = 3.23 would in a round band. By direction and band, the masses run from about 4.5 to 23 or more, so one mass stands for them only roughly. The polaron's binding and mass are unsure, and α is rough, since the length is too short for a model that treats the crystal as a continuum. Many carriers would lie further from the edge than the band was followed, so the conductivity mass and the polaron's mass are rough. None of these numbers for the holes counts as a value, since in r²SCAN another valley at the zone-boundary point k = (1, 0, 0), or a flat stretch of the band, lies within 0.05 eV of their edge, and the model leaves that out.", "Each band within 0.12 eV of an edge is calculated out to 0.4 Å⁻¹ from it, and interpolated smoothly between the calculated directions. The conductivity mass is from the carriers' mean squared speed in those bands, by Boltzmann's weights. Their kT is set to two fifths of the phonons' energy, so that a parabolic band's current would be carried at that energy.", "For the coupling and the range of masses, a band is taken as a parabola in each direction, which understates α and the polaron's mass where it flattens further out. Where it doesn't reach the phonons' energy, the parabola is fitted where it comes nearest to that, and is rough. In the coupling, a split-off band counts by its Boltzmann factor at 300 K, or is left out if it's over 0.04 eV away and flat in some direction. A polaron's mass is the conductivity mass times the factor that Feynman's whole solution gives for the ellipsoid that best fits its band.", "The remaining notes are on the crystal's structure and ground state.", "Learned potentials relaxed some other structures of this formula and put them higher, and DFT didn't calculate them, so one may still be lower."]}, "run_times": {"this_property": ["r²SCAN DFPT Γ-point phonons, permittivity and Born charges with their ground state (12 atoms, 96 k-points, further k-points of its own for the field's response): 41 s on 16 vCPUs (Intel Xeon).", "r²SCAN single point with band energies, 2 runs (12 atoms, 48 k-points): 7 s (bands at 105 k-points) and 10 s (bands at 197 k-points) on 16 vCPUs (AMD EPYC).", "r²SCAN single point with band energies, 7 runs (12 atoms, 48 k-points): from 7 s (bands at 1 k-point) to 36 s (bands at 197 k-points) on 4 vCPUs, summing to 86 s.", "Together these used 21 vCPU-minutes."]}}